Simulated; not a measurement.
{"formula": "MnTe2O5", "space_group": "P4_2/nbc", "property": "lattice thermal conductivity", "of": {"temperature_K": 300}, "method": {"name": "the phonons' Boltzmann equation with three-phonon, four-phonon and isotope scattering but none by spins, and wave-like tunnelling between branches, on forces from r²SCAN+U", "program": "The DFT code, phono3py 4.13 and FourPhonon 1.3, with our own scripts for the force constants", "known_error": "In our tests near 300 K, some in PBEsol, crystals that were too anharmonic for this method or had imaginary modes came out at 0.3 to 4 times the measured value."}, "notes": ["The forces are those of the antiferromagnetic state that was calculated, at 0 K. Heat that the spins carry is left out, and so is their scattering of phonons. That scattering would lower the lattice's part, above all where the spins are disordered. In our test at 300 K, MnF₂, MnO and MnTe, and NiO and Fe₂O₃ with a U, came out at 0.7 to 1.4 times their measured conductivities, but Cr₂O₃ at 3.4 times.", "An element's sites are numbered in the order in which the structure lists them.", "Wavevectors q are in the reciprocal axes of the conventional cell.", "The values leave out spin–orbit coupling.", "The remaining notes are on the crystal's structure and ground state.", "In our tests on oxides of divalent Mn or Ni, the gap in r²SCAN with a U was mostly too narrow, by up to 1.8 eV.", "r²SCAN+U can choose the wrong magnetic order, or give one to a crystal that really has none."], "caution": "Some of these results are doubtful; see the notes after them.", "structure": {"origin_choice": 2, "cell": {"a": 8.814, "c": 12.967}, "sites": [["Mn", "4a", 0.25, 0.25, 0], ["Mn", "4c", 0.25, 0.25, 0.25], ["Te", "16k", 0.0381, 0.5643, 0.117], ["O", "8j", 0.5537, 0.5537, 0.25], ["O", "16k", 0.0248, 0.1242, 0.952], ["O", "16k", 0.1024, 0.17, 0.3655]], "relaxed_in": "r²SCAN+U (U = 1.7 eV on Mn)", "starting_structure": "a measured one from the Crystallography Open Database"}, "values": {"conductivity_W_per_m_K": null}, "ground_state": {"method": "r²SCAN+U", "program": "dft", "energy_above_hull_meV_per_atom": 3, "magnetic_order": "antiferromagnetic"}, "notes_on_the_results": {"notes": ["The conductivity isn't settled, since at 300 K the calculated widths of its phonons are on average 14.6% of their frequencies, and we trust this perturbation theory only up to 8%. The fitted force constants give no imaginary phonon.", "The solution itself came to 0.80 W/(m K), as a mean over directions. That and the figures below may be far off, and count as no values. In our tests, crystals that were too anharmonic mostly came out at 0.4 to 0.9 times their measured conductivities, but CuI at 4 times. The force constants were fitted to the forces in 22 randomly displaced supercells, with Born charges found by perturbation theory with PBEsol+U, on the crystal as relaxed in that, with a U of 3.9 eV on Mn.", "By direction, the solution came to 0.55 W/(m K) in the plane of a and b, and 1.30 along c.", "The heat capacity is 2.08 MJ/(m³ K). In displacements as large as classical thermal motion's, the cubic forces are 16% of the harmonic ones. The strongest bonds set that figure, which says little of a loosely held atom. Over all the modes, most of which carry little heat, the phonons' widths are on average 14.6% of their frequencies. Four-phonon collisions make 22% of the scattering of those that carry the heat.", "Half of the heat is carried by phonons below 171 cm⁻¹, and nine tenths below 572, in a spectrum that reaches 768 and whose widest gap runs from 474 to 548. Half is carried by free paths of over 0.46 nm, in modes that hold 7.6% of the heat capacity. Half is carried by phonons that are faster than 1.3 km/s, and half by those that live longer than 0.38 ps. These medians follow whichever modes still carry the heat, so more scattering can raise them. Those figures are of the mean over directions. In the worst one, half of the heat is carried by modes that hold 3.5% of the heat capacity, and the carriers' velocities have a median component that way of 0.79 km/s, and their lifetimes a median of 0.37 ps. In the best, those are 3.5%, 1.4 km/s and 0.39 ps.", "By frequency, in steps of 100 cm⁻¹ from zero, the shares of the heat are 39, 17, 13, 13, 6, 4 and 4%, with 4% above 700. By branch, counted from the lowest at each wavevector, the first 6 carry 3, 1, 3, 1, 4 and 0%, and the other 186 together 89%.", "These are the 8 modes with the largest shares of the heat on this mesh of 75 wavevectors, each with its number of equivalent wavevectors, its frequency, speed and lifetime, and their joint share: branch 8 at q = (0, 0, 1/3), ×2, 48 cm⁻¹, 4.7 km/s, 4.4 ps, 13.0%; branch 3 at q = (1/5, 0, 0), ×4, 27 cm⁻¹, 3.4 km/s, 1.0 ps, 2.5%; branch 5 at q = (1/5, 1/5, 0), ×4, 40 cm⁻¹, 3.2 km/s, 1.1 ps, 2.3%; branch 5 at q = (2/5, 2/5, 0), ×4, 47 cm⁻¹, 1.5 km/s, 4.0 ps, 1.2%; branch 8 at q = (1/5, 0, 1/3), ×8, 52 cm⁻¹, 3.7 km/s, 0.21 ps, 1.2%; branch 11 at q = (1/5, 1/5, 1/3), ×8, 55 cm⁻¹, 2.1 km/s, 0.71 ps, 1.1%; branch 7 at q = (1/5, 1/5, 1/3), ×8, 47 cm⁻¹, 0.83 km/s, 4.7 ps, 0.9%; branch 159 at q = (1/5, 0, 1/3), ×8, 600 cm⁻¹, 7.8 km/s, 0.10 ps, 0.9%. The modes nearest Γ also stand for the longer waves that the mesh misses, so their shares, and those of the lowest frequencies, depend on the mesh. The four-phonon rates are sampled at random, so the lifetime and share of a mode that is scattered mostly that way can be far off.", "It would be 13% higher without four-phonon scattering, 1% higher with one isotope of each element, and the same by relaxation times, which treat every collision as resisting the flow. Tunnelling between modes gives 78% of it, or 0.62 W/(m K), which is left out of the shares of the heat above. Our own correction for the longest sound waves, which phono3py's mesh samples poorly, gives 2% of the conductivity. In grains of 100 nm, whose walls scatter every phonon, it is 0.79 W/(m K), or 99% as much. That includes 0.62 W/(m K) of tunnelling, which was calculated again with the walls' scattering added to the modes' widths. Of the heat in those grains, tunnelling aside, half is carried below 181 cm⁻¹ and nine tenths below 576, and the lowest three branches carry 7%. With tunnelling, the conductivity within such a grain is 0.55 W/(m K) along a, 0.55 along b and 1.28 along c. Tunnelling isn't calculated again for the mean values without four-phonon scattering and with one isotope of each element, but is held at 0.62 W/(m K).", "By the fitted force constants, the lowest optical mode at Γ is 33 cm⁻¹, moving the atoms mostly perpendicular to c, with 80% of its kinetic energy on Mn (79% on Mn2), 10% on Te and 10% on O; and the lowest mode of the waves that double the cell, at A, is 22 cm⁻¹, moving the atoms mostly perpendicular to c, with 62% of its kinetic energy on Mn (56% on Mn2), 28% on Te and 11% on O. Under 40 cm⁻¹ the fit can be off by tens of cm⁻¹, and can hide a weak instability. A mode can be low because its atoms are heavy, so these shares needn't show which atom is held most loosely.", "At 300 K its phonons are strongly damped. Heat then also shifts their frequencies, which is left out, and can change the value by a third or more.", "A separate calculation of its harmonic spectrum, by frozen waves, found no imaginary mode at its own wavevectors."]}, "run_times": {"this_property": ["Drawing of randomly displaced supercells: 3 s on 4 vCPUs (AMD EPYC).", "r²SCAN+U single point, 26 runs (spin-polarised): from 44 s (192 atoms, 2 k-points) to 6.1 min (320 atoms, 2 k-points) on 16 vCPUs, summing to 59 min.", "PBEsol+U single point, 2 runs (64 atoms, spin-polarised): 73 s (18 k-points) and 2.2 min (36 k-points) on 4 vCPUs.", "PBEsol+U relaxation (64 atoms, 18 k-points, spin-polarised, 7 steps): 4.4 min on 4 vCPUs (Intel Xeon Platinum 8488C).", "PBEsol+U single point with band energies, 2 runs (64 atoms, 36 k-points, spin-polarised): 2.5 min (bands at 6 k-points) and 3.1 min (bands at 16 k-points) on 4 vCPUs.", "PBEsol+U DFPT permittivity and Born charges with their ground state (64 atoms, 18 k-points, 144-point k-mesh for the field's response in a reduced basis, spin-polarised): 8.8 min on one H100 GPU.", "phono3py and FourPhonon, phonon Boltzmann transport with three-phonon scattering and randomly sampled four-phonon processes, after a fit of force constants to given forces (64 atoms, 75 three-phonon q-points): 9.0 min on 16 vCPUs (AMD EPYC).", "Together these used 19 vCPU-hours and 8.8 min of an H100."]}}